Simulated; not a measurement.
{"formula": "Sr3Ce3NpN8", "space_group": "R-3m", "property": "relaxed structure and formation energy", "method": {"name": "r²SCAN", "program": "dft", "known_error": "On compounds of Pa to Cm in our tests, with or without rVV10, it missed over 50 measured formation enthalpies by 0.07 to 0.08 eV per atom and 147 volumes by 2.2% on average."}, "notes": ["A learned potential took the relaxation's first steps, and DFT finished it. No distortion of lower symmetry was looked for, except any that an order of spins or orbitals brings, so the crystal may be unstable against one.", "The values with spin–orbit coupling rest on a further run, with no atom moved and the spins started along c. All the others leave it out. With Pa to Cm we haven't tested the coupling's effect on the formation energy against measurement, and it can differ much between functionals and between programs.", "The hull is built from a list of measured and predicted phases of these elements, in the same method. Most of those were relaxed by a learned potential and then loosely by DFT, which in a few left the potential's cell as it was.", "In our tests the cohesive energies of Th to Cm missed by up to 1 eV per atom.", "A label such as N1 counts that element's sites, in the structure's order.", "The formation energy is relative to fcc Sr (ferromagnetic in r²SCAN, unlike the real metal; the moments lower that metal by about 8 meV per Sr atom), fcc Ce, α-Np and N₂ molecules.", "Our list of phases has no other structure of this formula, so none was compared.", "A partly filled 5f shell has several states in r²SCAN, and a calculation can end in one that is up to 0.1 eV per atom above the lowest, with another gap and another ranking of the magnetic orders.", "The moments on neptunium are the spins alone, without the orbital moment, which opposes the spin and is usually as large or larger. The real moments on neptunium, and their order, may be quite different, or they may vanish.", "Neptunium has no stable isotope, so this crystal is radioactive.", "With spin–orbit coupling a gap in r²SCAN is usually too narrow, so it needn't be nearer the real one than the gap without.", "r²SCAN can choose the wrong magnetic order, or give one to a crystal that really has none."], "structure": {"cell": {"a": 7.157, "c": 17.935}, "sites": [["Sr", "9d", 0.5, 0, 0.5], ["Ce", "9e", 0.5, 0, 0], ["Np", "3a", 0, 0, 0], ["N", "6c", 0, 0, 0.2642], ["N", "18h", 0.151, 0.849, 0.0615]], "relaxed_in": "r²SCAN", "before_relaxation": {"source": "a calculated one from the Alexandria database", "space_group": "R-3m", "cell": {"a": 7.183, "c": 18.005}, "sites": [["Sr", "9d", 0.5, 0, 0.5], ["Ce", "9e", 0.5, 0, 0], ["Np", "3a", 0, 0, 0], ["N", "6c", 0, 0, 0.2643], ["N", "18h", 0.1499, 0.8501, 0.0612]]}}, "values": {"formation_energy_eV_per_atom": -1.385, "energy_above_hull_meV_per_atom": 7, "cohesive_energy_eV_per_atom": 5.38, "band_gap_eV": 0.95, "gap_is_direct": false, "least_direct_gap_eV": 0.99, "density_g_per_cm3": 6.46, "volume_Å3_per_atom": 17.68, "magnetic_order": "antiferromagnetic", "kind_of_order_is_decided_in_this_method": true, "net_moment_μB_per_formula_unit": 0.0, "formation_energy_with_spin_orbit_eV_per_atom": -1.406, "band_gap_with_spin_orbit_eV": 0.8, "dimensions_of_bonding": 3, "is_polar": false, "nearest_neighbours_Å": {"Np–N": 2.17, "Ce–N": 2.41, "Sr–N": 2.71}, "neighbours": {"Sr": "6 N (2 at 2.71 and 4 at 2.73 Å) [SrN₆ octahedron, angles 73 to 107°]", "Ce": "6 N (2 at 2.41 and 4 at 2.43 Å), 4 Ce at 3.58 Å and 2 Np at 3.58 Å [CeN₆ octahedron, angles 73 to 107°]", "Np": "6 N at 2.17 Å and 6 Ce at 3.58 Å [NpN₆ octahedron, angles 84 to 96°]", "N1": "3 Ce at 2.41 Å and 3 Sr at 2.71 Å", "N2": "1 Np at 2.17 Å, 2 Ce at 2.43 Å and 2 Sr at 2.73 Å"}, "shortest_distances_of_other_pairs_Å": {"Sr–Sr": 3.58, "Sr–Ce": 3.63, "Sr–Np": 3.63}, "lowest_mixture_of_other_formulas": [{"formula": "SrCeN2", "space_group": "R-3m", "share_of_atoms": 0.582, "formation_energy_eV_per_atom": -1.399, "structure_is_from": "the Materials Project"}, {"formula": "Sr2Np2N5", "space_group": "Ima2", "share_of_atoms": 0.218, "formation_energy_eV_per_atom": -1.306, "structure_is_from": "Alexandria"}, {"formula": "Ce3NpN6", "space_group": "R-3", "share_of_atoms": 0.182, "formation_energy_eV_per_atom": -1.542, "structure_is_from": "Alexandria"}, {"formula": "SrN2", "space_group": "I4/mmm", "share_of_atoms": 0.018, "formation_energy_eV_per_atom": -0.654, "structure_is_from": "the Materials Project"}], "energy_above_that_mixture_meV_per_atom": 7}, "notes_on_the_results": {"notes": ["Through its 6 N, Sr shares edges with 4 Sr, 4 Ce and 2 Np, and corners with 6 Ce. Through its 6 N, Ce shares edges with 4 Sr, 4 Ce and 2 Np, and corners with 6 Sr. Through its 6 N, Np shares edges with 6 Sr and 6 Ce.", "The spins lie 7.2 Å or more apart and hardly couple, so they would be paramagnetic at all but the lowest temperatures.", "Its gap is called direct or indirect in the zone of the magnetic cell, which is twice as large as the crystal's primitive cell and folds its bands. r²SCAN puts the filled 5f levels of neptunium too high and the empty ones too low, so the real gap may be much wider than r²SCAN's."]}, "run_times": {"relaxation_and_ground_state": ["The learned potential PET-OMat, first guess at the structure, which DFT may not use (15 atoms): 10 s on 4 vCPUs (AMD EPYC).", "r²SCAN single point, 3 runs (15 atoms): from 27 s (4×4×4 k-mesh, light settings) to 1.7 min (50 k-points, spin-polarised) on 4 vCPUs (Intel Xeon), summing to 3.0 min.", "r²SCAN single point, 10 runs (spin-polarised): from 24 s (30 atoms, 32 k-points, light settings) to 1.9 min (30 atoms, 108 k-points) on 16 vCPUs, summing to 7.5 min.", "r²SCAN relaxation (15 atoms, 4×4×4 k-mesh, spin-polarised, 7 steps): 41 s on 16 vCPUs (AMD EPYC).", "r²SCAN single point with band energies, 3 runs (30 atoms, spin-polarised): from 42 s (24 k-points, bands at 14 k-points) to 2.5 min (108 k-points, bands at 95 k-points) on 16 vCPUs (AMD EPYC), summing to 5.6 min.", "r²SCAN+SOC single point with band energies, 2 runs (30 atoms, 24 k-points): 6.9 min (bands at 14 k-points) and 34 min (with a search for the band edges over many further k-points) on 16 vCPUs (AMD EPYC).", "Together these used 15 vCPU-hours."]}}